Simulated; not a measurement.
{"formula": "V15WFe4", "space_group": "P4/mmm", "property": "orbital make-up of the electronic states", "method": {"name": "r²SCAN, with Löwdin's projections of the states", "program": "our DFT code", "known_error": "In our tests on 61 crystals, our DFT code and VASP agreed within 0.05 eV on a centre and 1 point on a share nine times in ten, but another choice of orbitals often changes a share by 10 to 60% of itself, and typically moves a centre by 0.1 eV, or by 0.3 for an early metal's d and 0.7 for a metal's p."}, "notes": ["Our DFT code projects the states on free atoms' orbitals, made orthogonal by Löwdin's method, and our own script averages over energy, so counts and shares are approximate.", "A shell's centre is the mean energy of the middle 80% of its filled states, over all its element's atoms, and its marks are the means around their 10% and 90% points. Its count includes its share of the bonds, so a formally empty shell has one too.", "Energies are from the Fermi level, and states are counted down to −12 eV, or −17 for V 3d and W 5d. A shell may have gaps between its marks, so its centre is a mean and needn't be a level. Weight in a distant band can pull a mark far out, and the centre too.", "Densities of states are of both spins, and are converged to about 5%, except beside narrow peaks and in dips. Those at the Fermi level are averaged over about 0.1 eV, so beside a steep edge they take in its tail.", "The rest of the states lies in shells that aren't named, such as most elements' outer s, or in no orbital, as between the atoms. Most metals' empty p shells aren't projected on, so their neighbours' counts and shares take in part of that weight.", "These states are calculated without spin–orbit coupling, which would split W 5d.", "The remaining notes are on the crystal's structure and ground state.", "r²SCAN puts the magnetic metals Cr, Fe and Co too low in energy beside many of their compounds, so one that has been made can seem unstable, most of all where that element is among its competing phases.", "r²SCAN can give a metal moments that are too large, or that the real one lacks, and can choose the wrong order."], "values": {"filled_shells": {"V 3d": {"electrons_per_atom": 4.0, "centre_eV": -1.54, "lower_mark_eV": -3.4, "upper_mark_eV": -0.3}, "W 5d": {"electrons_per_atom": 5.2, "centre_eV": -2.31, "lower_mark_eV": -3.9, "upper_mark_eV": -0.7}, "Fe 3d": {"electrons_per_atom": 6.8, "centre_eV": -2.38, "lower_mark_eV": -3.6, "upper_mark_eV": -0.8}}, "states_at_the_fermi_level_per_eV_per_atom": 0.91, "mean_states_per_eV_per_atom_in_ranges_from_the_fermi_level": {"−1.5 to 0 eV": 1.49, "−0.3 to 0 eV": 1.28, "0 to 0.3 eV": 0.63, "0 to 1.5 eV": 0.82}, "shares_at_the_fermi_level_percent": {"V 3d": 73, "Fe 3d": 10, "W 5d": 2, "the rest": 14}, "states_at_the_fermi_level_per_eV_per_atom_of_its_element": {"V 3d": 0.89, "W 5d": 0.45, "Fe 3d": 0.47}}, "structure": {"cell": {"a": 4.174, "c": 14.848}, "sites": [["V", "1a", 0, 0, 0], ["V", "2e", 0, 0.5, 0.5], ["V", "2g", 0, 0, 0.2028], ["V", "2g", 0, 0, 0.4013], ["V", "4i", 0, 0.5, 0.1044], ["V", "4i", 0, 0.5, 0.3017], ["W", "1c", 0.5, 0.5, 0], ["Fe", "2h", 0.5, 0.5, 0.2027], ["Fe", "2h", 0.5, 0.5, 0.4005]], "relaxed_in": "r²SCAN", "starting_structure": "a calculated one from the Alexandria database"}, "ground_state": {"method": "r²SCAN", "program": "our DFT code", "energy_above_hull_meV_per_atom": 25, "magnetic_order": "ferrimagnetic"}, "notes_on_the_results": {"notes": ["Within 1.5 eV of the Fermi level the density of states, per eV and atom and averaged over about 0.1 eV, is highest (1.65) at −0.40 eV. It stays above half of that from −2.08 to +0.03 eV, which reaches beyond those 1.5 eV. Within 1.5 eV of the Fermi level it is lowest (0.54) at +0.25 eV."]}, "run_times": {"this_property": ["Our DFT code, r²SCAN single point with density of states (20 atoms, 243 k-points, 1,280-point k-mesh for the density of states, spin-polarised): 3.5 min on 16 vCPUs (Intel Xeon)."]}}